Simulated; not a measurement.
{"formula": "Ni2CrSnO6", "space_group": "R3", "property": "Mössbauer parameters", "of": {"nucleus": "119Sn"}, "method": {"name": "r²SCAN", "program": "dft", "known_error": "In our tests its isomer shifts missed 27 measured ones by 0.12 mm/s on average, and its splittings were typically a quarter off, and too large for tin(II)."}, "notes": ["The parameters are for atoms at rest. Velocities are for the γ ray of 23.87 keV. They are calculated without the U, on the structure and in the magnetic order that r²SCAN+U gave. The splitting has the sign of eQVzz, for the excited level's tabulated quadrupole moment Q of −132 mb (Stone, IAEA, INDC(NDS)-0833, 2021).", "The hyperfine field rests on the calculated magnetic order, leaves out its orbital and dipolar parts, and isn't given as a value. At Sb in Pd₂MnSb it was 15% too large (Phys. Rev. C 13, OSTI 7362589).", "The isomer shift is against CaSnO₃ or SnO₂, from the density at the nucleus by a straight line that is fitted to the measured shifts of 27 sites. How well it ranks similar crystals hasn't been tested.", "Spin–orbit coupling is left out, which can move the gradients at and beside Sn. In our tests it moved some heavy elements' by next to nothing, and Bi's in Bi₂Se₃ by over half.", "The gradients are those of the magnetic state, whose order, uneven filling of the orbitals or slight distortion can give a site a gradient or an asymmetry that the structure's symmetry forbids.", "The remaining notes are on the crystal's structure and ground state.", "r²SCAN+U can choose the wrong magnetic order, or give one to a crystal that really has none."], "caution": "The crystal's structure or ground state is in some doubt; see the notes after the results.", "structure": {"cell": {"a": 5.084, "c": 13.726}, "sites": [["Ni", "3a", 0, 0, 0], ["Ni", "3a", 0, 0, 0.4979], ["Cr", "3a", 0, 0, 0.6976], ["Sn", "3a", 0, 0, 0.2021], ["O", "9b", -0.0088, 0.6862, 0.0975], ["O", "9b", 0.0047, 0.299, 0.6006]], "relaxed_in": "r²SCAN+U (U = 2.4 eV on Ni and 1 eV on Cr)", "starting_structure": "a calculated one from the Alexandria database"}, "values": {"sites": {"Sn": {"isomer_shift_mm_per_s": 0.28, "quadrupole_splitting_mm_per_s": -0.25, "Vzz_1e21_V_per_m2": 3.04, "asymmetry": 0, "Vzz_axis": "along c", "contact_hyperfine_field_T": null}}}, "ground_state": {"method": "r²SCAN+U", "program": "dft", "energy_above_hull_meV_per_atom": 71, "magnetic_order": "ferromagnetic"}, "notes_on_the_results": {"notes": ["At Sn the calculation gives a contact hyperfine field of +24.7 T, counted as positive along the crystal's net spin moment.", "By Löwdin's projections, Sn's valence shell holds 0.86 s and 1.51 p electrons, of which the p orbital along the axis of Vzz holds 0.50 electrons, and the two across it 0.50 each on average. These counts move charge from anions to cations, so they compare only between sites with like neighbours, and to about 0.03 electron. In our tests an imbalance of under 0.2 electron followed the gradient poorly. In a few test crystals an s electron was worth about +3.6 mm/s of shift, and a p electron −0.4.", "The remaining notes are on the crystal's structure and ground state.", "The gap depends on the magnetic order: on the k-points of the final runs in r²SCAN+U, an order with opposed spins at +15.7 meV per Ni or Cr atom has a gap of about 0.3 eV, where the given order has none.", "The electrons with a U may settle in several states, and this is the lowest that a search found in this cell.", "The crystal comes out as a metal with its U, which suits insulators: a U favours moments, and an order of charges or orbitals that would open a gap can be missed."]}, "run_times": {"this_property": ["r²SCAN single point (10 atoms, 98 k-points, spin-polarised): 31 s on 4 vCPUs (AMD EPYC).", "r²SCAN single point, 2 runs (10 atoms, 10×10×10 k-mesh, spin-polarised): 55 to 64 s each on 16 vCPUs (AMD EPYC).", "r²SCAN single point with electric field gradients, 2 runs (10 atoms, spin-polarised): 99 s (2,000 k-points) and 3.3 min (16×16×16 k-mesh) on 16 vCPUs.", "Together these used 1.9 vCPU-hours."]}}